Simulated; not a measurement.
{"formula": "V2RuPt", "space_group": "C2/m", "property": "Bader charges", "method": {"name": "r²SCAN, with Bader's analysis of the density", "program": "our DFT code", "known_error": "In our tests on over 100 crystals, our DFT code's and VASP's mean charges of an element differed by 0.01 e in the median, and by about 0.3 e at most, in perchlorates, where our DFT code's match a calculation with all the electrons."}, "notes": ["A Bader charge is not an oxidation state: in a salt it's usually smaller, and in an alloy it also counts how the atoms share the space.", "Our own script averages the atoms' charges, and gives any maximum of the density on a bond between two like atoms of a non-metal or metalloid to those atoms.", "Electrons between the atoms, as in an electride, count as an atom's unless the density has a maximum there.", "The values leave out spin–orbit coupling."], "caution": "The crystal's structure or ground state is in some doubt; see the notes after the results.", "structure": {"cell": {"a": 8.889, "b": 5.648, "c": 4.416, "beta": 98.21}, "sites": [["V", "8j", 0.1001, 0.2412, 0.2045], ["Ru", "4i", 0.1417, 0, 0.7222], ["Pt", "4i", 0.3572, 0, 0.289]], "relaxed_in": "r²SCAN", "starting_structure": "a calculated one from the Alexandria database"}, "values": {"mean_charges_e": {"V": 1.1, "Ru": -0.77, "Pt": -1.43}, "mean_basin_volumes_Å3": {"V": 9.3, "Ru": 16.7, "Pt": 19.5}}, "ground_state": {"method": "r²SCAN", "program": "our DFT code", "energy_above_hull_meV_per_atom": 39, "magnetic_order": "antiferromagnetic", "kind_of_order_is_decided_in_this_method": false}, "notes_on_the_results": {"notes": ["The remaining notes are on the crystal's structure and ground state.", "The magnetic order is undecided, since the lowest states are too close to rank with confidence. DFT often gives a metal weak moments that the real one lacks, so this one's may not be real."]}, "run_times": {"this_property": ["Our DFT code, r²SCAN single point with Bader charges (16 atoms, 432 k-points, spin-polarised): 2.2 min on 16 vCPUs (AMD EPYC)."]}}